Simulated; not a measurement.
{"material": "amorphous Ti₅₃Si₃₂Cu₁₅", "nominal_atomic_percent": {"Cu": 15.0, "Si": 32.0, "Ti": 53.0}, "how_its_cells_were_made": "The learned potential PET-MAD-S 1.6 cooled 6 melts of about 100 atoms (starting temperature 2000 to 2300 K) at 22 to 25 K/ps, with its pressure corrected to DFT's, to 45% of their starting temperature, and then to 300 K in a few ps. VASP, in r²SCAN at one k-point, without spin, then relaxed each glass's atoms and volume at 0 K. So fast a quench leaves more disorder than a real glass has, and the composition may really crystallise or unmix.", "cell": "Number 5 of 6. One cell's values scatter about the glass's.", "atoms_in_the_cell": {"Cu": 14, "Si": 32, "Ti": 52}, "structure": {"method": "A learned potential's quench, relaxed in r²SCAN by VASP.", "cubic_cell_side_angstrom": 11.368, "positions_angstrom": {"Cu": [[10.02, 7.91, 8.9], [0.43, 8.52, 10.33], [7.94, 9.44, 8.46], [8.44, 2.22, 1.58], [0.77, 6.16, 6.15], [9.27, 1.07, 3.5], [7.56, 0.52, 5.0], [10.98, 4.55, 7.73], [6.67, 4.09, 1.84], [4.05, 4.17, 2.55], [0.75, 1.18, 10.33], [7.22, 6.26, 0.65], [9.14, 4.32, 6.09], [3.78, 6.67, 1.87]], "Si": [[8.76, 5.37, 2.17], [10.32, 9.19, 0.76], [5.81, 4.15, 4.27], [1.61, 1.99, 6.55], [11.25, 7.58, 2.47], [2.46, 4.65, 10.18], [2.77, 7.23, 7.12], [9.62, 1.77, 10.07], [4.79, 4.17, 7.08], [9.1, 2.04, 6.0], [8.54, 6.36, 4.48], [1.9, 4.96, 4.37], [6.5, 8.71, 1.2], [9.52, 5.66, 9.4], [6.03, 1.04, 8.58], [2.97, 6.94, 11.03], [8.59, 10.86, 10.42], [2.21, 2.31, 9.03], [7.71, 7.18, 8.28], [4.13, 8.22, 3.47], [1.79, 10.5, 10.63], [1.92, 2.86, 2.92], [1.17, 9.86, 5.25], [4.33, 10.56, 8.24], [4.86, 0.67, 4.92], [9.79, 9.56, 7.06], [5.62, 8.13, 5.26], [5.0, 2.53, 0.71], [0.06, 1.37, 3.21], [5.73, 0.05, 1.12], [2.6, 10.02, 3.12], [8.81, 10.13, 4.07]], "Ti": [[1.78, 11.19, 7.89], [11.35, 3.88, 10.34], [3.51, 3.02, 5.0], [4.82, 5.04, 0.12], [8.17, 10.75, 1.6], [1.52, 5.38, 1.41], [2.99, 8.75, 9.27], [2.22, 4.37, 7.37], [7.09, 1.62, 10.81], [3.85, 1.03, 2.5], [11.22, 10.16, 3.02], [1.66, 0.36, 1.49], [0.04, 3.17, 5.05], [6.2, 10.59, 6.6], [1.73, 7.59, 4.19], [10.88, 0.23, 5.81], [8.5, 4.09, 11.22], [8.69, 8.06, 2.49], [10.96, 2.0, 7.95], [6.12, 10.16, 10.2], [4.07, 6.04, 5.21], [6.52, 2.45, 6.35], [4.12, 5.95, 8.81], [10.82, 5.52, 3.76], [0.73, 8.64, 7.34], [8.47, 0.52, 7.95], [4.66, 3.15, 9.52], [10.47, 8.29, 4.87], [5.4, 8.18, 7.76], [10.85, 3.53, 1.76], [6.63, 5.17, 9.22], [3.96, 1.52, 7.21], [8.48, 3.32, 8.44], [6.3, 6.55, 3.21], [3.94, 0.64, 10.39], [6.32, 1.81, 3.01], [6.76, 5.76, 6.23], [5.48, 7.51, 10.53], [6.09, 10.02, 3.47], [3.98, 9.59, 0.82], [1.62, 8.62, 1.14], [2.12, 0.69, 4.57], [9.77, 6.57, 6.77], [10.77, 10.56, 9.18], [3.61, 9.63, 5.87], [0.95, 6.41, 9.08], [8.29, 8.15, 10.79], [7.9, 8.45, 5.82], [8.35, 3.59, 3.93], [2.46, 2.79, 0.41], [10.4, 6.31, 0.41], [10.4, 0.62, 0.84]]}}, "density": {"method": "The volume that VASP's r²SCAN gave after the learned potential's quench.", "known_error": "Against 31 measured amorphous metals it was 3% high on average, and its root-mean-square error in a change was 9%.", "g_per_cm3": 4.83}, "resistivity": {"method": "Calculated by the Kubo–Greenwood formula, in r²SCAN without spin, by our plane-wave PAW DFT code, at 500 eV on a shifted 3×3×3 mesh. The formula's delta function is broadened to a half-width of 0.1 eV at 1/e of its height. The conductivity is averaged over the axes. The structure is VASP's relaxed one, with no thermal motion, so the temperature enters only by the Fermi function. Spin–orbit coupling, localisation beyond the cell, and a real sample's impurities, voids and surfaces are left out.", "known_error": "It narrowly missed our bar on 93 measured amorphous metals with under 40% of Mn, Fe and Co. It was about 10% low on average, and the root-mean-square error of the logarithm was 26% (32% among films), against 53% for one constant. By a split made afterwards, the 71 that are based on transition metals give 21% against 28%, with 83% of clearly different pairs in the right order, where our bar is 85%. All ten that measure over 300 µΩ cm came out at 0.4 to 0.7 of that. Only one of the 93 held nitrogen, and none was a boride or phosphide of an early transition metal.", "cautions": ["Some of these results are doubtful; see the notes after them."], "at_300_k_microohm_cm": 221.0, "at_other_broadenings_microohm_cm": {"0.05 eV": 233.0, "0.2 eV": 214.0, "0.4 eV": 202.0}, "notes_on_the_results": {"cautions": ["In this cell, the program found no broadening at which the conductivity is level at 300 K.", "The ten checked alloys that were calculated at over 200 µΩ cm came out at 0.5 to 1.4 of their measured values, and mostly too low."]}}, "density_of_states": {"method": "Our sums over the same levels, in r²SCAN without spin, by our plane-wave PAW DFT code, each broadened by exp(−x²/s²) with s = 0.15 eV, and counting both spins.", "known_error": "It wasn't checked against measurements. A measured Sommerfeld coefficient is larger than the bare one, by the electrons' coupling to vibrations and spins.", "at_the_fermi_level_per_ev_and_atom": 0.7}, "run_times": ["r²SCAN ground state and Kubo–Greenwood sums in our DFT code (98 atoms): 190 s on 16 vCPUs (AMD EPYC)."]}